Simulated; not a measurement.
{"material": "Ni₃B on SiGe(001)", "family": "metallic compounds on silicon and germanium", "design": {"semiconductor": "SiGe", "face": "(001)", "contact": "Ni3B"}, "name": "Ni₃B on SiGe(001)", "semiconductor": "SiGe", "semiconductor_face": "(001)", "contact": "Ni3B", "contact_structure": "relaxed from COD 8102955", "contact_space_group": "Pnma", "spin": "none, so any magnetic order is left out", "terminating_element": null, "segregated_element": null, "method": "Periodic cells of alternating semiconductor and contact, each with two interfaces and its own orientation of the contact, which takes the strain. The learned potential PET-MAD chose each cell's endings and arrangement. Our DFT code then relaxed all but the semiconductor's middle in r²SCAN (PAW, 480 eV). A barrier joins r²SCAN's Fermi level to the bulk's HSE06 band edges through the electrostatic potential in that middle, with spin–orbit coupling in the valence edge. It and the interface energy are means of the cell's two interfaces. The interface energy is against the bulk semiconductor and the strained contact, whose strain energy is the learned potential's, at the chemical potentials given, which are in the middle of any range that is left free, and against the pure element for any added atoms. That with no reservoir has each cell at the potentials that favour it least, of those that the two crystals allow. A relaxation has settled once its forces are under 0.12 eV/Å and the next step promises under 0.03 eV, or once they are under 0.35 eV/Å and two steps have gained under 0.03 eV.", "check_against_measurements": {"summary": "This method failed its comparison with measurements on such contacts. Against published barriers of 12 compound contacts on Si and Ge, half of them sputtered nitrides and most with one reading, it was 0.30 eV off (root mean square). The difference between two contacts was 0.36 eV off, which is worse than the 0.26 eV of predicting none, and had the right sign in only 7 of 18 pairs that differ by 0.2 eV or more. Three of the nitrides, including the worst miss, had an amorphous layer at the interface, which the calculation lacks, but it fails without them too. SiGe and interface energies are unchecked. So these values are this method's, and aren't known to be a real contact's.", "properties": {}}, "notes": ["every interface is clean and at 0 K; the search lets the outer 3 to 4 Å of each crystal mix, which for a reactive metal can take up most or all of the contact, as that may be only 11 Å thick", "the search is short and can miss the lowest arrangement, and the barriers have no image lowering or band bending", "the k-mesh is shifted to leave out the zone's centre, so states at a band's very edge aren't sampled; a negative barrier means that the Fermi level lies in the band, and its size is rough", "VASP supplied the band edges' small steps from the k-mesh to the true extrema, and the spin–orbit shift", "SiGe is an ordered crystal, which stands for the alloy with equal parts"], "caution": "Some of these results are doubtful; see the notes after them.", "electron_barrier_eV": 0.72, "hole_barrier_eV": 0.31, "hse06_band_gap_eV": 1.03, "interface_energy_J_per_m2": 0.24, "interface_energy_with_no_reservoir_J_per_m2": 0.42, "values_are": "means over the cells", "cells_without_a_result": 0, "barrier_standard_error_eV": 0.1, "barrier_standard_error_is": "from the 0.14 eV by which such a contact's cells usually scatter", "chemical_potentials_against_the_elements_eV": {"Si": 0.01, "Ge": 0.01, "Ni": -0.16, "B": -0.5}, "cells": [{"contact_face": "(110)", "contact_strains_percent": [5.2, 1.0], "area_angstrom2": 76.9, "formula": "B28Ge45Ni92Si50", "electron_barrier_eV": 0.77, "hole_barrier_eV": 0.26, "interface_energy_J_per_m2": 0.16, "k_mesh": [4, 4, 1], "largest_force_eV_per_angstrom": 0.074, "relaxation_settled": true, "thickest_mixed_layer_angstrom": 2.1, "contact_atoms": 120, "contact_atoms_over_3.6_angstrom_from_the_semiconductors": 61, "structure_from_the_learned_potential": {"lattice_angstrom": [[3.921, 7.841, 0.0], [-7.841, 3.921, 0.0], [-1.598, -0.661, 40.379]], "species": ["Ni", "B", "Ni", "B", "Ni", "Ni", "Ni", "Ni", "Ni", "Ni", "Ni", "Ni", "B", "B", "Ni", "Ni", "B", "B", "Ni", "Ni", "Si", "Si", "Ni", "Ni", "Ni", "Si", "Ni", "Ni", "Ni", "Si", "Si", "Ni", "Ge", "Ni", "Ge", "Ge", "Ge", "Ge", "Si", "Si", "Si", "Si", "Si", "Ge", "Ge", "Ge", "Ge", "Ge", "Si", "Si", "Si", "Si", "Si", "Ge", "Ge", "Ge", "Ge", "Ge", "Si", "Si", "Si", "Si", "Si", "Ge", "Ge", "Ge", "Ge", "Ge", "Si", "Si", "Si", "Si", "Si", "Ge", "Ge", "Ge", "Ge", "Ge", "Si", "Si", "Si", "Si", "Si", "Ge", "Ge", "Ge", "Ge", "Ge", "Si", "Si", "Si", "Si", "Si", "Ge", "Ge", "Ge", "Ge", "Ge", "Si", "Si", "Si", "Si", "Si", "Ge", "Ge", "Ge", "Ge", "Ge", "Si", "Si", "Si", "Si", "Si", "Ge", "Ge", "Ge", "Ge", "Si", "Ni", "Ni", "Ni", "Ge", "Ni", "Si", "Ni", "Ni", "Ni", "Ni", "Si", "Si", "Si", "B", "Ni", "Ni", "B", "Ni", "B", "B", "Ni", "Ni", "Ni", "Ni", "Ni", "Ni", "Ni", "Ni", "Ni", "Ni", "B", "B", "Ni", "Ni", "Ni", "B", "B", "Ni", "Ni", "Ni", "Ni", "Ni", "Ni", "Ni", "Ni", "B", "B", "Ni", "Ni", "Ni", "Ni", "B", "B", "Ni", "Ni", "Ni", "Ni", "Ni", "Ni", "Ni", "Ni", "B", "B", "Ni", "Ni", "Ni", "Ni", "B", "B", "Ni", "Ni", "Ni", "Ni", "Ni", "Ni", "Ni", "Ni", "B", "B", "Ni", "Ni", "Ni", "Ni", "B", "B", "Ni", "Ni", "Ni", "Ni", "Ni", "Ni", "Ni", "Ni", "B", "B", "Ni", "Ni"], "cartesian_positions_angstrom": [[-0.36, 3.413, -14.958], [-4.663, 7.428, -14.979], [-4.302, 5.305, -14.968], [-0.719, 5.476, -14.883], [-2.322, 1.834, -14.625], [-3.412, 8.992, -14.583], [-6.182, 3.56, -14.476], [0.489, 7.145, -14.43], [1.726, 4.824, -14.436], [3.001, 7.195, -14.356], [-2.104, 6.847, -14.336], [-0.906, 9.252, -14.309], [-4.058, 3.315, -14.196], [-0.373, 1.38, -14.029], [-6.381, 6.081, -13.86], [-2.332, 4.382, -13.798], [1.649, 6.26, -13.068], [-2.351, 8.47, -13.03], [-4.23, 7.007, -13.033], [-0.275, 5.436, -12.739], [1.847, 8.451, -12.735], [-4.937, 4.555, -12.659], [-4.392, 9.532, -12.463], [-0.653, 2.726, -12.431], [-3.406, 2.535, -12.45], [1.419, 4.047, -12.38], [-7.601, 4.231, -12.313], [-1.954, 10.184, -12.106], [-0.431, 7.987, -12.075], [-2.206, 6.536, -12.102], [-2.16, 4.144, -11.509], [-6.018, 6.067, -11.326], [-4.434, 7.9, -10.703], [-3.67, 5.684, -10.629], [0.03, 6.316, -10.423], [-3.878, 10.568, -10.413], [-0.073, 9.51, -10.351], [-0.152, 1.583, -10.331], [-2.013, 5.851, -9.135], [2.007, 5.973, -9.074], [-5.616, 5.836, -9.125], [-2.017, 9.863, -9.024], [-2.036, 1.881, -8.926], [-5.87, 7.832, -7.726], [-2.034, 7.824, -7.683], [-1.926, 3.933, -7.66], [-5.815, 3.949, -7.62], [1.93, 7.809, -7.514], [-0.077, 7.838, -6.238], [-3.872, 3.922, -6.237], [-3.956, 7.848, -6.26], [0.033, 0.006, -6.235], [0.033, 3.918, -6.274], [-3.921, 1.96, -4.852], [-3.921, 5.881, -4.852], [-3.921, 9.802, -4.852], [0.0, 1.96, -4.852], [0.0, 5.881, -4.852], [1.96, 5.881, -3.465], [-1.96, 1.96, -3.465], [-1.96, 5.881, -3.465], [-1.96, 9.802, -3.465], [-5.881, 5.881, -3.465], [1.96, 7.841, -2.079], [-1.96, 3.921, -2.079], [-1.96, 7.841, -2.079], [-5.881, 3.921, -2.079], [1.96, 3.921, -2.079], [-3.921, 7.841, -0.693], [0.0, 0.0, -0.693], [0.0, 3.921, -0.693], [0.0, 7.841, -0.693], [-3.921, 3.921, -0.693], [-3.921, 9.802, 0.693], [0.0, 1.96, 0.693], [0.0, 5.881, 0.693], [-3.921, 1.96, 0.693], [-3.921, 5.881, 0.693], [-1.96, 5.881, 2.079], [-1.96, 9.802, 2.079], [-5.881, 5.881, 2.079], [1.96, 5.881, 2.079], [-1.96, 1.96, 2.079], [-1.96, 7.841, 3.465], [-5.881, 3.921, 3.465], [1.96, 3.921, 3.465], [1.96, 7.841, 3.465], [-1.96, 3.921, 3.465], [0.0, 3.921, 4.852], [0.0, 7.841, 4.852], [-3.921, 3.921, 4.852], [-3.921, 7.841, 4.852], [0.0, 0.0, 4.852], [0.002, 5.88, 6.246], [-3.944, 1.968, 6.236], [-3.905, 5.875, 6.246], [-3.914, 9.802, 6.255], [-0.001, 1.952, 6.236], [-1.982, 1.965, 7.6], [-5.875, 5.844, 7.621], [1.961, 5.888, 7.64], [-1.948, 5.866, 7.659], [-1.959, 9.814, 7.672], [-5.884, 7.81, 8.976], [1.933, 7.874, 9.0], [-1.909, 7.834, 9.04], [-1.942, 3.878, 9.036], [-5.888, 3.93, 9.088], [-3.909, 7.838, 10.35], [0.029, 3.835, 10.418], [-0.09, 0.152, 10.454], [-3.886, 3.875, 10.461], [0.048, 7.786, 10.516], [-4.12, 9.855, 11.613], [-3.919, 5.876, 11.759], [-0.101, 5.762, 11.828], [-0.176, 9.752, 11.888], [0.182, 2.005, 11.921], [1.82, 7.31, 12.427], [-2.234, 9.176, 12.843], [-5.812, 5.656, 13.179], [-2.166, 1.852, 13.506], [-1.75, 5.312, 13.561], [-6.35, 3.488, 13.655], [-3.605, 7.051, 13.808], [-4.554, 9.7, 13.869], [0.706, 5.555, 13.967], [-0.15, 3.053, 14.033], [-5.765, 7.714, 14.118], [-1.314, 7.457, 14.171], [-3.964, 4.692, 14.226], [1.656, 7.233, 14.402], [-0.502, 0.438, 14.454], [-4.511, 2.312, 14.488], [-2.822, 9.094, 14.693], [-2.382, 3.477, 15.28], [-0.741, 4.659, 15.304], [-4.572, 6.279, 15.578], [-6.4, 5.511, 15.542], [1.254, 8.759, 15.755], [-2.772, 10.755, 15.851], [-4.16, 8.258, 15.91], [-2.583, 6.058, 15.927], [-0.096, 6.6, 15.949], [2.374, 6.505, 16.067], [-1.614, 8.544, 16.136], [1.104, 4.17, 16.113], [-4.488, 4.246, 16.459], [-4.138, 2.153, 16.473], [-0.303, 0.253, 16.468], [-0.636, 2.292, 16.508], [-1.042, 4.674, 17.318], [-5.019, 6.568, 17.458], [-1.397, 6.722, 17.492], [-5.314, 8.656, 17.516], [-2.863, 2.892, 17.797], [-6.857, 4.833, 17.862], [-0.066, 8.302, 17.928], [-4.01, 10.234, 17.964], [-1.5, 10.347, 17.989], [2.38, 8.325, 18.0], [-2.887, 7.949, 18.102], [1.076, 6.005, 18.101], [-4.964, 4.474, 18.429], [-1.02, 2.443, 18.444], [-3.084, 5.418, 18.438], [0.786, 3.459, 18.485], [-1.027, 6.507, 19.415], [-4.966, 8.448, 19.444], [0.85, 7.447, 19.499], [-3.079, 9.384, 19.507], [-1.284, 3.938, 19.796], [-5.186, 5.877, 19.851], [-2.542, 1.575, 19.909], [-6.486, 3.521, 19.912], [-3.98, 3.596, 19.934], [-0.06, 1.644, 20.001], [-1.179, 9.001, 20.055], [2.736, 7.043, 20.091], [-2.752, 5.198, 20.388], [1.194, 3.24, 20.426], [-3.095, 7.264, 20.484], [0.82, 5.306, 20.494], [0.469, 7.624, 21.431], [-3.46, 9.582, 21.438], [0.115, 9.696, 21.435], [-3.795, 11.648, 21.471], [-1.458, 5.867, 21.8], [-5.346, 7.815, 21.826], [-2.545, 3.437, 21.889], [-6.466, 5.404, 21.934], [-3.976, 5.439, 21.974], [-0.068, 3.502, 21.971], [-5.262, 3.121, 22.002], [-1.329, 1.155, 22.068], [-3.468, 7.398, 22.418], [0.412, 5.496, 22.421], [-1.609, 8.362, 22.467], [2.301, 6.418, 22.495], [0.495, 9.462, 23.362], [-3.471, 11.433, 23.412], [-1.611, 2.604, 23.462], [-5.49, 4.516, 23.436], [0.176, 6.917, 23.841], [-3.698, 8.836, 23.815], [-1.115, 4.556, 23.888], [-5.004, 6.47, 23.901], [-2.505, 6.553, 23.955], [1.391, 4.598, 23.904], [-3.616, 4.124, 24.084], [0.272, 2.163, 24.07], [-1.335, 8.151, 24.435], [2.671, 6.175, 24.434], [-1.629, 10.208, 24.303], [2.319, 8.243, 24.47]]}, "structure_relaxed_in_r2scan": {"lattice_angstrom": [[3.921, 7.841, 0.0], [-7.841, 3.921, 0.0], [-1.628, -0.739, 40.361]], "species": ["Ni", "B", "Ni", "B", "Ni", "Ni", "Ni", "Ni", "Ni", "Ni", "Ni", "Ni", "B", "B", "Ni", "Ni", "B", "B", "Ni", "Ni", "Si", "Si", "Ni", "Ni", "Ni", "Si", "Ni", "Ni", "Ni", "Si", "Si", "Ni", "Ge", "Ni", "Ge", "Ge", "Ge", "Ge", "Si", "Si", "Si", "Si", "Si", "Ge", "Ge", "Ge", "Ge", "Ge", "Si", "Si", "Si", "Si", "Si", "Ge", "Ge", "Ge", "Ge", "Ge", "Si", "Si", "Si", "Si", "Si", "Ge", "Ge", "Ge", "Ge", "Ge", "Si", "Si", "Si", "Si", "Si", "Ge", "Ge", "Ge", "Ge", "Ge", "Si", "Si", "Si", "Si", "Si", "Ge", "Ge", "Ge", "Ge", "Ge", "Si", "Si", "Si", "Si", "Si", "Ge", "Ge", "Ge", "Ge", "Ge", "Si", "Si", "Si", "Si", "Si", "Ge", "Ge", "Ge", "Ge", "Ge", "Si", "Si", "Si", "Si", "Si", "Ge", "Ge", "Ge", "Ge", "Si", "Ni", "Ni", "Ni", "Ge", "Ni", "Si", "Ni", "Ni", "Ni", "Ni", "Si", "Si", "Si", "B", "Ni", "Ni", "B", "Ni", "B", "B", "Ni", "Ni", "Ni", "Ni", "Ni", "Ni", "Ni", "Ni", "Ni", "Ni", "B", "B", "Ni", "Ni", "Ni", "B", "B", "Ni", "Ni", "Ni", "Ni", "Ni", "Ni", "Ni", "Ni", "B", "B", "Ni", "Ni", "Ni", "Ni", "B", "B", "Ni", "Ni", "Ni", "Ni", "Ni", "Ni", "Ni", "Ni", "B", "B", "Ni", "Ni", "Ni", "Ni", "B", "B", "Ni", "Ni", "Ni", "Ni", "Ni", "Ni", "Ni", "Ni", "B", "B", "Ni", "Ni", "Ni", "Ni", "B", "B", "Ni", "Ni", "Ni", "Ni", "Ni", "Ni", "Ni", "Ni", "B", "B", "Ni", "Ni"], "cartesian_positions_angstrom": [[-0.363, 3.463, -14.953], [-4.625, 7.455, -14.982], [-4.312, 5.333, -14.984], [-0.704, 5.502, -14.883], [-2.301, 1.862, -14.607], [-3.377, 9.018, -14.585], [-6.191, 3.593, -14.465], [0.501, 7.158, -14.451], [1.735, 4.819, -14.41], [2.996, 7.209, -14.368], [-2.121, 6.853, -14.373], [-0.876, 9.26, -14.334], [-4.076, 3.338, -14.177], [-0.37, 1.353, -14.005], [-6.405, 6.099, -13.88], [-2.361, 4.427, -13.78], [1.622, 6.29, -13.055], [-2.288, 8.457, -13.064], [-4.248, 6.978, -13.052], [-0.268, 5.421, -12.737], [1.829, 8.469, -12.73], [-4.962, 4.58, -12.67], [-4.426, 9.534, -12.504], [-0.665, 2.709, -12.461], [-3.409, 2.59, -12.422], [1.43, 4.062, -12.342], [-7.638, 4.21, -12.254], [-1.96, 10.188, -12.191], [-0.41, 7.982, -12.073], [-2.208, 6.527, -12.145], [-2.085, 4.153, -11.483], [-6.02, 6.065, -11.321], [-4.362, 7.86, -10.782], [-3.653, 5.643, -10.633], [-0.005, 6.302, -10.416], [-3.897, 10.448, -10.398], [-0.075, 9.504, -10.337], [-0.177, 1.628, -10.355], [-2.021, 5.821, -9.108], [1.978, 6.01, -9.045], [-5.567, 5.841, -9.122], [-2.012, 9.831, -8.995], [-2.045, 1.871, -8.906], [-5.866, 7.83, -7.733], [-2.029, 7.801, -7.664], [-1.934, 3.92, -7.635], [-5.837, 3.951, -7.627], [1.922, 7.818, -7.488], [-0.08, 7.837, -6.221], [-3.891, 3.919, -6.233], [-3.956, 7.849, -6.252], [0.03, 0.004, -6.223], [0.033, 3.914, -6.269], [-3.921, 1.96, -4.852], [-3.921, 5.881, -4.852], [-3.921, 9.802, -4.852], [0.0, 1.96, -4.852], [0.0, 5.881, -4.852], [1.96, 5.881, -3.465], [-1.96, 1.96, -3.465], [-1.96, 5.881, -3.465], [-1.96, 9.802, -3.465], [-5.881, 5.881, -3.465], [1.96, 7.841, -2.079], [-1.96, 3.921, -2.079], [-1.96, 7.841, -2.079], [-5.881, 3.921, -2.079], [1.96, 3.921, -2.079], [-3.921, 7.841, -0.693], [0.0, 0.0, -0.693], [0.0, 3.921, -0.693], [0.0, 7.841, -0.693], [-3.921, 3.921, -0.693], [-3.921, 9.802, 0.693], [0.0, 1.96, 0.693], [0.0, 5.881, 0.693], [-3.921, 1.96, 0.693], [-3.921, 5.881, 0.693], [-1.96, 5.881, 2.079], [-1.96, 9.802, 2.079], [-5.881, 5.881, 2.079], [1.96, 5.881, 2.079], [-1.96, 1.96, 2.079], [-1.96, 7.841, 3.465], [-5.881, 3.921, 3.465], [1.96, 3.921, 3.465], [1.96, 7.841, 3.465], [-1.96, 3.921, 3.465], [0.0, 3.921, 4.852], [0.0, 7.841, 4.852], [-3.921, 3.921, 4.852], [-3.921, 7.841, 4.852], [0.0, 0.0, 4.852], [-0.004, 5.88, 6.242], [-3.944, 1.97, 6.234], [-3.914, 5.873, 6.238], [-3.918, 9.803, 6.244], [-0.012, 1.95, 6.233], [-1.987, 1.96, 7.603], [-5.885, 5.84, 7.605], [1.96, 5.888, 7.623], [-1.96, 5.862, 7.641], [-1.968, 9.814, 7.653], [-5.898, 7.808, 8.943], [1.925, 7.863, 9.006], [-1.943, 7.831, 9.013], [-1.952, 3.884, 9.027], [-5.9, 3.927, 9.079], [-3.945, 7.823, 10.325], [0.031, 3.85, 10.393], [-0.089, 0.148, 10.459], [-3.893, 3.867, 10.452], [0.002, 7.78, 10.475], [-4.066, 9.831, 11.623], [-3.954, 5.87, 11.741], [-0.082, 5.773, 11.813], [-0.183, 9.737, 11.862], [0.2, 2.03, 11.892], [1.865, 7.317, 12.439], [-2.206, 9.24, 12.906], [-5.819, 5.683, 13.171], [-2.159, 1.867, 13.508], [-1.733, 5.354, 13.55], [-6.317, 3.544, 13.704], [-3.619, 7.06, 13.795], [-4.543, 9.701, 13.884], [0.718, 5.566, 13.969], [-0.141, 3.05, 14.029], [-5.765, 7.711, 14.152], [-1.362, 7.467, 14.209], [-3.929, 4.739, 14.233], [1.686, 7.235, 14.403], [-0.48, 0.46, 14.487], [-4.468, 2.366, 14.484], [-2.84, 9.084, 14.731], [-2.359, 3.502, 15.277], [-0.73, 4.687, 15.294], [-4.55, 6.276, 15.599], [-6.386, 5.545, 15.539], [1.275, 8.79, 15.765], [-2.748, 10.765, 15.869], [-4.177, 8.258, 15.921], [-2.567, 6.074, 15.936], [-0.082, 6.62, 15.94], [2.395, 6.529, 16.078], [-1.598, 8.576, 16.154], [1.106, 4.204, 16.131], [-4.462, 4.268, 16.472], [-4.116, 2.188, 16.474], [-0.289, 0.266, 16.487], [-0.626, 2.316, 16.514], [-1.038, 4.687, 17.326], [-4.998, 6.596, 17.477], [-1.372, 6.746, 17.489], [-5.304, 8.674, 17.526], [-2.847, 2.925, 17.819], [-6.83, 4.858, 17.869], [-0.045, 8.318, 17.931], [-4.001, 10.248, 17.967], [-1.48, 10.361, 18.001], [2.401, 8.346, 18.015], [-2.877, 7.959, 18.103], [1.075, 6.02, 18.091], [-4.947, 4.48, 18.431], [-1.012, 2.465, 18.445], [-3.075, 5.425, 18.449], [0.793, 3.466, 18.49], [-1.014, 6.51, 19.405], [-4.959, 8.449, 19.445], [0.854, 7.454, 19.496], [-3.07, 9.393, 19.497], [-1.268, 3.952, 19.805], [-5.193, 5.89, 19.85], [-2.557, 1.583, 19.905], [-6.497, 3.526, 19.908], [-3.989, 3.61, 19.949], [-0.074, 1.656, 20.001], [-1.181, 8.992, 20.048], [2.736, 7.037, 20.074], [-2.74, 5.194, 20.394], [1.182, 3.243, 20.427], [-3.092, 7.249, 20.479], [0.827, 5.306, 20.498], [0.468, 7.624, 21.419], [-3.471, 9.57, 21.418], [0.11, 9.686, 21.434], [-3.805, 11.63, 21.468], [-1.449, 5.866, 21.808], [-5.36, 7.813, 21.827], [-2.543, 3.415, 21.882], [-6.468, 5.373, 21.913], [-3.971, 5.424, 21.963], [-0.065, 3.486, 21.974], [-5.279, 3.092, 22.0], [-1.342, 1.13, 22.058], [-3.477, 7.396, 22.402], [0.415, 5.471, 22.417], [-1.617, 8.352, 22.452], [2.294, 6.412, 22.488], [0.491, 9.434, 23.356], [-3.479, 11.408, 23.406], [-1.617, 2.583, 23.453], [-5.505, 4.496, 23.418], [0.178, 6.896, 23.83], [-3.707, 8.831, 23.804], [-1.129, 4.535, 23.878], [-5.023, 6.45, 23.864], [-2.528, 6.545, 23.932], [1.38, 4.583, 23.911], [-3.637, 4.089, 24.055], [0.258, 2.125, 24.056], [-1.33, 8.124, 24.409], [2.643, 6.149, 24.415], [-1.636, 10.176, 24.304], [2.314, 8.216, 24.467]]}}, {"contact_face": "(010)", "contact_strains_percent": [6.1, -2.6], "area_angstrom2": 92.2, "formula": "B32Ge49Ni111Si54", "electron_barrier_eV": 0.68, "hole_barrier_eV": 0.36, "interface_energy_J_per_m2": 0.31, "rough_electron_barriers_at_the_semiconductors_upper_and_lower_faces_from_the_field_in_its_middle_eV": [0.74, 0.61], "depth_of_the_deepest_atom_whose_bonding_differs_from_the_bulks_angstrom": 4.2, "k_mesh": [4, 4, 1], "largest_force_eV_per_angstrom": 0.063, "relaxation_settled": true, "thickest_mixed_layer_angstrom": 2.5, "contact_atoms": 143, "contact_atoms_over_3.6_angstrom_from_the_semiconductors": 80, "structure_from_the_learned_potential": {"lattice_angstrom": [[3.921, 7.841, 0.0], [-7.841, 7.841, 0.0], [4.598, -1.608, 37.15]], "species": ["Ni", "Ni", "Ni", "Ni", "Ni", "Ni", "Ni", "Ni", "B", "B", "B", "Ni", "Ni", "B", "Ni", "B", "Ni", "B", "B", "Ni", "B", "Ni", "Ni", "Ni", "Ni", "Ni", "Ni", "Ni", "Ni", "Ni", "Ni", "Ni", "Si", "Si", "Si", "Si", "Ni", "Ni", "Ni", "Ni", "Si", "Ni", "Si", "Ni", "Ni", "Ge", "Ge", "Ni", "Ge", "Ge", "Ge", "Ni", "Ge", "Si", "Si", "Si", "Si", "Si", "Si", "Ge", "Ge", "Ge", "Ge", "Ge", "Ge", "Si", "Si", "Si", "Si", "Si", "Si", "Ge", "Ge", "Ge", "Ge", "Ge", "Ge", "Si", "Si", "Si", "Si", "Si", "Si", "Ge", "Ge", "Ge", "Ge", "Ge", "Ge", "Si", "Si", "Si", "Si", "Si", "Si", "Ge", "Ge", "Ge", "Ge", "Ge", "Ge", "Si", "Si", "Si", "Si", "Si", "Si", "Ge", "Ge", "Ge", "Ge", "Ge", "Ge", "Si", "Si", "Si", "Si", "Si", "Si", "Ge", "Ge", "Ge", "Ge", "Ge", "Ge", "Si", "Si", "Si", "Si", "Si", "Si", "Ge", "Ge", "Ge", "Ge", "Ge", "Ge", "Ge", "Ni", "Ni", "Ni", "Si", "Ni", "Ni", "Ni", "Si", "Si", "Si", "Si", "Si", "Ni", "Ni", "Ni", "Ni", "Ni", "Ni", "Ni", "Ni", "Ni", "Ni", "Ni", "Ni", "Ni", "Ni", "B", "B", "Ni", "B", "B", "B", "Ni", "B", "B", "B", "Ni", "Ni", "Ni", "Ni", "Ni", "Ni", "Ni", "Ni", "Ni", "Ni", "Ni", "Ni", "Ni", "Ni", "Ni", "Ni", "Ni", "Ni", "Ni", "Ni", "Ni", "Ni", "Ni", "Ni", "B", "B", "B", "B", "B", "B", "B", "B", "Ni", "Ni", "Ni", "Ni", "Ni", "Ni", "Ni", "Ni", "Ni", "Ni", "Ni", "Ni", "Ni", "Ni", "Ni", "Ni", "Ni", "Ni", "Ni", "Ni", "Ni", "Ni", "Ni", "Ni", "B", "B", "B", "B", "B", "B", "B", "B", "Ni", "Ni", "Ni", "Ni", "Ni", "Ni", "Ni", "Ni"], "cartesian_positions_angstrom": [[-4.337, 7.273, -15.786], [-7.041, 7.468, -15.775], [-2.3, 5.482, -15.742], [-2.239, 11.121, -15.719], [-1.3, 1.37, -15.7], [-5.248, 11.433, -15.689], [0.721, 5.31, -15.651], [-0.32, 9.392, -15.613], [-0.769, 6.142, -14.626], [-3.925, 5.724, -14.637], [3.121, 7.679, -14.624], [-2.072, 13.351, -14.604], [-4.758, 13.565, -14.597], [-5.531, 8.356, -14.551], [-1.09, 3.73, -14.533], [1.267, 9.944, -14.528], [-2.16, 7.612, -14.54], [-3.64, 11.908, -14.516], [0.88, 3.734, -14.473], [-3.939, 9.742, -14.459], [-1.88, 9.577, -14.416], [0.976, 7.52, -14.424], [0.791, 1.783, -14.369], [0.038, 11.569, -14.354], [-6.992, 7.367, -13.377], [-4.324, 7.261, -13.349], [-5.407, 11.678, -13.262], [-2.127, 11.164, -13.229], [-2.449, 5.434, -13.222], [0.358, 5.403, -13.106], [-0.148, 9.389, -13.079], [2.539, 8.864, -13.064], [-2.131, 3.172, -12.642], [-1.136, 7.201, -12.614], [2.468, 6.49, -12.623], [-5.046, 5.306, -12.612], [-5.406, 9.268, -12.504], [-2.679, 8.888, -12.49], [-3.489, 13.029, -12.374], [0.118, 3.073, -12.275], [-3.877, 10.832, -11.863], [-0.069, 11.478, -11.67], [-7.42, 8.658, -11.654], [0.756, 7.427, -11.603], [-5.651, 7.007, -11.152], [0.045, 5.234, -10.684], [0.058, 9.414, -10.558], [-2.32, 11.733, -10.418], [-4.244, 8.795, -10.44], [-3.867, 5.485, -10.328], [-3.844, 13.847, -10.278], [2.638, 8.054, -10.231], [0.003, 2.476, -9.979], [-2.084, 9.654, -9.402], [1.872, 5.95, -9.183], [-1.836, 5.798, -9.137], [1.83, 9.855, -8.931], [-5.792, 5.996, -8.93], [-5.799, 9.842, -8.85], [-1.998, 11.678, -7.778], [-1.952, 7.828, -7.755], [1.948, 7.838, -7.625], [2.046, 4.038, -7.611], [-1.987, 3.977, -7.57], [-5.899, 7.898, -7.467], [-0.048, -0.012, -6.201], [0.036, 3.928, -6.254], [-0.039, 7.844, -6.276], [-3.983, 3.919, -6.278], [-3.865, 7.837, -6.239], [-3.868, 11.777, -6.249], [0.0, 1.96, -4.852], [0.0, 5.881, -4.852], [0.0, 9.802, -4.852], [-3.921, 5.881, -4.852], [-3.921, 9.802, -4.852], [-3.921, 13.722, -4.852], [-1.96, 13.722, -3.465], [-5.881, 9.802, -3.465], [1.96, 5.881, -3.465], [1.96, 9.802, -3.465], [-1.96, 5.881, -3.465], [-1.96, 9.802, -3.465], [-5.881, 7.841, -2.079], [1.96, 3.921, -2.079], [1.96, 7.841, -2.079], [-1.96, 3.921, -2.079], [-1.96, 7.841, -2.079], [-1.96, 11.762, -2.079], [-3.921, 3.921, -0.693], [-3.921, 7.841, -0.693], [-3.921, 11.762, -0.693], [0.0, 0.0, -0.693], [0.0, 3.921, -0.693], [0.0, 7.841, -0.693], [-3.921, 5.881, 0.693], [-3.921, 9.802, 0.693], [-3.921, 13.722, 0.693], [0.0, 1.96, 0.693], [0.0, 5.881, 0.693], [0.0, 9.802, 0.693], [1.96, 9.802, 2.079], [-1.96, 5.881, 2.079], [-1.96, 9.802, 2.079], [-5.881, 5.881, 2.079], [-5.881, 9.802, 2.079], [1.96, 5.881, 2.079], [-1.96, 3.921, 3.465], [-1.96, 7.841, 3.465], [-1.96, 11.762, 3.465], [-5.881, 7.841, 3.465], [1.96, 3.921, 3.465], [1.96, 7.841, 3.465], [0.0, 0.0, 4.852], [0.0, 3.921, 4.852], [0.0, 7.841, 4.852], [-3.921, 3.921, 4.852], [-3.921, 7.841, 4.852], [-3.921, 11.762, 4.852], [-0.162, 1.958, 6.271], [0.077, 5.899, 6.272], [-0.148, 9.76, 6.198], [-3.717, 5.918, 6.313], [-4.043, 9.821, 6.22], [-3.85, 13.703, 6.212], [-5.77, 6.014, 7.524], [2.07, 5.789, 7.631], [-6.028, 9.896, 7.632], [-2.131, 9.821, 7.642], [1.703, 9.667, 7.718], [-1.706, 5.929, 7.885], [-1.651, 11.858, 8.794], [-5.936, 7.94, 8.994], [-1.318, 8.034, 9.118], [2.559, 7.78, 9.062], [0.986, 3.813, 9.084], [-3.143, 3.578, 9.137], [-3.864, 9.628, 9.742], [-1.181, 4.649, 9.681], [2.325, 5.591, 9.855], [0.728, 9.102, 9.96], [-2.251, 13.866, 10.644], [-7.525, 7.857, 10.723], [-4.38, 7.449, 10.837], [-2.629, 11.596, 10.898], [-2.525, 5.971, 10.999], [0.309, 5.764, 11.012], [-5.17, 11.56, 11.056], [-0.768, 10.246, 11.143], [-1.283, 1.707, 11.124], [-0.909, 7.684, 11.513], [0.183, 3.41, 11.531], [-2.578, 3.55, 11.572], [1.91, 7.346, 11.61], [-5.655, 9.436, 11.687], [-4.534, 5.06, 11.745], [-2.912, 9.282, 11.811], [-4.048, 13.423, 11.82], [-1.073, 5.261, 12.87], [0.726, 9.171, 12.847], [-6.09, 7.067, 12.832], [1.625, 5.107, 12.842], [-0.019, 1.282, 12.913], [-3.015, 7.109, 12.932], [-4.476, 8.439, 12.97], [-2.514, 12.613, 12.984], [-4.086, 11.152, 12.992], [0.452, 6.793, 12.99], [-4.216, 15.022, 12.985], [-6.19, 10.935, 13.001], [-1.335, 11.016, 13.091], [-1.364, 9.032, 13.103], [-3.098, 5.149, 13.118], [-1.481, 2.684, 13.104], [0.053, 3.416, 14.127], [2.019, 7.297, 14.114], [-2.928, 3.523, 14.131], [-4.855, 5.32, 14.166], [-0.906, 7.496, 14.174], [-5.712, 9.452, 14.189], [-3.001, 9.268, 14.224], [-3.864, 13.431, 14.214], [0.365, 5.652, 14.965], [-1.583, 1.719, 14.941], [-2.648, 11.539, 15.045], [-4.562, 7.545, 14.955], [-5.494, 11.747, 14.967], [-7.434, 7.828, 14.95], [-0.655, 9.735, 15.004], [-2.53, 5.812, 14.98], [0.643, 7.979, 16.18], [-1.335, 4.0, 16.173], [-2.306, 13.839, 16.201], [-4.313, 9.912, 16.226], [2.522, 6.05, 16.194], [0.624, 2.12, 16.163], [-0.383, 11.893, 16.176], [-2.373, 7.98, 16.198], [-3.944, 12.462, 16.233], [-5.879, 8.473, 16.186], [0.961, 10.404, 16.167], [-0.968, 6.567, 16.186], [0.721, 4.087, 16.186], [2.704, 7.997, 16.168], [-2.263, 9.956, 16.233], [-4.16, 6.018, 16.201], [-5.491, 11.732, 17.407], [-7.446, 7.812, 17.387], [-0.616, 9.778, 17.416], [-2.522, 5.838, 17.392], [0.339, 5.638, 17.405], [-1.595, 1.704, 17.396], [-2.597, 11.53, 17.45], [-4.559, 7.584, 17.419], [-3.85, 13.402, 18.207], [-5.799, 9.463, 18.208], [-2.858, 3.574, 18.152], [-0.898, 7.524, 18.193], [1.99, 7.304, 18.211], [0.054, 3.354, 18.194], [-4.838, 5.328, 18.199], [-2.934, 9.265, 18.223], [1.783, 5.165, 19.41], [-0.152, 1.19, 19.425], [-1.157, 11.054, 19.433], [-3.087, 7.121, 19.405], [-4.097, 11.092, 19.444], [-6.101, 7.124, 19.438], [0.767, 9.118, 19.425], [-1.145, 5.177, 19.372], [-4.243, 14.929, 19.442], [-6.154, 11.029, 19.415], [-3.193, 5.145, 19.384], [-1.301, 9.096, 19.411], [0.419, 6.636, 19.419], [-1.513, 2.641, 19.367], [-2.488, 12.54, 19.438], [-4.486, 8.542, 19.44], [1.978, 7.302, 20.634], [0.036, 3.341, 20.615], [-4.799, 5.355, 20.619], [-2.923, 9.261, 20.654], [-3.846, 13.374, 20.669], [-5.835, 9.441, 20.652], [-2.823, 3.553, 20.559], [-0.898, 7.586, 20.66]]}, "structure_relaxed_in_r2scan": {"lattice_angstrom": [[3.921, 7.841, 0.0], [-7.841, 7.841, 0.0], [4.598, -1.611, 37.14]], "species": ["Ni", "Ni", "Ni", "Ni", "Ni", "Ni", "Ni", "Ni", "B", "B", "B", "Ni", "Ni", "B", "Ni", "B", "Ni", "B", "B", "Ni", "B", "Ni", "Ni", "Ni", "Ni", "Ni", "Ni", "Ni", "Ni", "Ni", "Ni", "Ni", "Si", "Si", "Si", "Si", "Ni", "Ni", "Ni", "Ni", "Si", "Ni", "Si", "Ni", "Ni", "Ge", "Ge", "Ni", "Ge", "Ge", "Ge", "Ni", "Ge", "Si", "Si", "Si", "Si", "Si", "Si", "Ge", "Ge", "Ge", "Ge", "Ge", "Ge", "Si", "Si", "Si", "Si", "Si", "Si", "Ge", "Ge", "Ge", "Ge", "Ge", "Ge", "Si", "Si", "Si", "Si", "Si", "Si", "Ge", "Ge", "Ge", "Ge", "Ge", "Ge", "Si", "Si", "Si", "Si", "Si", "Si", "Ge", "Ge", "Ge", "Ge", "Ge", "Ge", "Si", "Si", "Si", "Si", "Si", "Si", "Ge", "Ge", "Ge", "Ge", "Ge", "Ge", "Si", "Si", "Si", "Si", "Si", "Si", "Ge", "Ge", "Ge", "Ge", "Ge", "Ge", "Si", "Si", "Si", "Si", "Si", "Si", "Ge", "Ge", "Ge", "Ge", "Ge", "Ge", "Ge", "Ni", "Ni", "Ni", "Si", "Ni", "Ni", "Ni", "Si", "Si", "Si", "Si", "Si", "Ni", "Ni", "Ni", "Ni", "Ni", "Ni", "Ni", "Ni", "Ni", "Ni", "Ni", "Ni", "Ni", "Ni", "B", "B", "Ni", "B", "B", "B", "Ni", "B", "B", "B", "Ni", "Ni", "Ni", "Ni", "Ni", "Ni", "Ni", "Ni", "Ni", "Ni", "Ni", "Ni", "Ni", "Ni", "Ni", "Ni", "Ni", "Ni", "Ni", "Ni", "Ni", "Ni", "Ni", "Ni", "B", "B", "B", "B", "B", "B", "B", "B", "Ni", "Ni", "Ni", "Ni", "Ni", "Ni", "Ni", "Ni", "Ni", "Ni", "Ni", "Ni", "Ni", "Ni", "Ni", "Ni", "Ni", "Ni", "Ni", "Ni", "Ni", "Ni", "Ni", "Ni", "B", "B", "B", "B", "B", "B", "B", "B", "Ni", "Ni", "Ni", "Ni", "Ni", "Ni", "Ni", "Ni"], "cartesian_positions_angstrom": [[-4.363, 7.266, -15.783], [-7.066, 7.473, -15.774], [-2.317, 5.477, -15.752], [-2.274, 11.127, -15.704], [-1.321, 1.363, -15.703], [-5.267, 11.423, -15.658], [0.696, 5.292, -15.638], [-0.329, 9.396, -15.612], [-0.796, 6.119, -14.611], [-3.925, 5.741, -14.626], [3.097, 7.68, -14.619], [-2.086, 13.364, -14.604], [-4.798, 13.558, -14.6], [-5.55, 8.351, -14.557], [-1.11, 3.749, -14.52], [1.256, 9.972, -14.535], [-2.201, 7.596, -14.559], [-3.659, 11.911, -14.471], [0.865, 3.72, -14.442], [-3.965, 9.75, -14.434], [-1.903, 9.566, -14.419], [0.915, 7.525, -14.421], [0.773, 1.763, -14.376], [0.019, 11.598, -14.363], [-7.023, 7.359, -13.363], [-4.359, 7.266, -13.338], [-5.439, 11.712, -13.222], [-2.117, 11.149, -13.218], [-2.444, 5.469, -13.213], [0.37, 5.419, -13.074], [-0.163, 9.426, -13.075], [2.532, 8.892, -13.102], [-2.174, 3.182, -12.644], [-1.082, 7.236, -12.668], [2.486, 6.525, -12.633], [-5.068, 5.316, -12.609], [-5.445, 9.257, -12.495], [-2.694, 8.848, -12.499], [-3.497, 13.009, -12.38], [0.075, 3.065, -12.301], [-3.88, 10.813, -11.898], [-0.107, 11.494, -11.656], [-7.482, 8.65, -11.642], [0.786, 7.506, -11.649], [-5.68, 7.0, -11.149], [0.101, 5.264, -10.672], [0.104, 9.444, -10.532], [-2.324, 11.762, -10.411], [-4.186, 8.787, -10.454], [-3.874, 5.498, -10.304], [-3.845, 13.822, -10.276], [2.649, 7.979, -10.145], [0.01, 2.494, -9.995], [-2.041, 9.658, -9.382], [1.897, 5.89, -9.129], [-1.807, 5.808, -9.155], [1.862, 9.859, -8.916], [-5.786, 5.99, -8.911], [-5.786, 9.819, -8.884], [-1.989, 11.654, -7.765], [-1.941, 7.829, -7.744], [1.956, 7.834, -7.614], [2.062, 3.994, -7.584], [-1.98, 3.986, -7.576], [-5.892, 7.894, -7.47], [-0.036, -0.013, -6.197], [0.03, 3.922, -6.249], [-0.027, 7.842, -6.267], [-3.963, 3.925, -6.268], [-3.864, 7.834, -6.236], [-3.856, 11.772, -6.231], [0.0, 1.96, -4.852], [0.0, 5.881, -4.852], [0.0, 9.802, -4.852], [-3.921, 5.881, -4.852], [-3.921, 9.802, -4.852], [-3.921, 13.722, -4.852], [-1.96, 13.722, -3.465], [-5.881, 9.802, -3.465], [1.96, 5.881, -3.465], [1.96, 9.802, -3.465], [-1.96, 5.881, -3.465], [-1.96, 9.802, -3.465], [-5.881, 7.841, -2.079], [1.96, 3.921, -2.079], [1.96, 7.841, -2.079], [-1.96, 3.921, -2.079], [-1.96, 7.841, -2.079], [-1.96, 11.762, -2.079], [-3.921, 3.921, -0.693], [-3.921, 7.841, -0.693], [-3.921, 11.762, -0.693], [0.0, 0.0, -0.693], [0.0, 3.921, -0.693], [0.0, 7.841, -0.693], [-3.921, 5.881, 0.693], [-3.921, 9.802, 0.693], [-3.921, 13.722, 0.693], [0.0, 1.96, 0.693], [0.0, 5.881, 0.693], [0.0, 9.802, 0.693], [1.96, 9.802, 2.079], [-1.96, 5.881, 2.079], [-1.96, 9.802, 2.079], [-5.881, 5.881, 2.079], [-5.881, 9.802, 2.079], [1.96, 5.881, 2.079], [-1.96, 3.921, 3.465], [-1.96, 7.841, 3.465], [-1.96, 11.762, 3.465], [-5.881, 7.841, 3.465], [1.96, 3.921, 3.465], [1.96, 7.841, 3.465], [0.0, 0.0, 4.852], [0.0, 3.921, 4.852], [0.0, 7.841, 4.852], [-3.921, 3.921, 4.852], [-3.921, 7.841, 4.852], [-3.921, 11.762, 4.852], [-0.16, 1.955, 6.271], [0.066, 5.898, 6.267], [-0.143, 9.76, 6.196], [-3.712, 5.915, 6.312], [-4.041, 9.823, 6.217], [-3.864, 13.702, 6.216], [-5.782, 6.008, 7.508], [2.054, 5.804, 7.638], [-6.026, 9.884, 7.625], [-2.125, 9.857, 7.636], [1.709, 9.626, 7.711], [-1.715, 5.942, 7.886], [-1.61, 11.88, 8.803], [-5.958, 7.921, 8.978], [-1.288, 8.053, 9.078], [2.618, 7.784, 9.097], [0.972, 3.786, 9.076], [-3.116, 3.559, 9.109], [-3.882, 9.616, 9.718], [-1.172, 4.66, 9.699], [2.255, 5.591, 9.856], [0.727, 9.095, 9.949], [-2.23, 13.896, 10.677], [-7.5, 7.887, 10.769], [-4.363, 7.458, 10.837], [-2.622, 11.618, 10.897], [-2.515, 5.964, 11.01], [0.308, 5.753, 11.049], [-5.146, 11.564, 11.031], [-0.782, 10.202, 11.15], [-1.311, 1.684, 11.152], [-0.913, 7.666, 11.498], [0.216, 3.364, 11.489], [-2.589, 3.533, 11.55], [1.922, 7.338, 11.607], [-5.626, 9.455, 11.688], [-4.511, 5.051, 11.708], [-2.899, 9.308, 11.796], [-4.041, 13.439, 11.798], [-1.071, 5.22, 12.875], [0.736, 9.163, 12.85], [-6.074, 7.077, 12.847], [1.648, 5.106, 12.848], [-0.009, 1.292, 12.931], [-2.996, 7.123, 12.93], [-4.456, 8.455, 12.975], [-2.508, 12.629, 12.96], [-4.066, 11.167, 12.986], [0.457, 6.79, 12.992], [-4.208, 15.025, 12.983], [-6.163, 10.943, 12.995], [-1.304, 11.035, 13.09], [-1.344, 9.04, 13.081], [-3.109, 5.163, 13.108], [-1.449, 2.72, 13.088], [0.094, 3.416, 14.136], [2.022, 7.306, 14.119], [-2.898, 3.546, 14.128], [-4.849, 5.334, 14.155], [-0.894, 7.512, 14.173], [-5.705, 9.455, 14.185], [-2.978, 9.272, 14.211], [-3.837, 13.44, 14.213], [0.346, 5.656, 14.961], [-1.595, 1.724, 14.932], [-2.656, 11.533, 15.039], [-4.563, 7.549, 14.95], [-5.47, 11.741, 14.975], [-7.442, 7.836, 14.954], [-0.645, 9.737, 15.004], [-2.536, 5.824, 14.978], [0.628, 7.985, 16.179], [-1.344, 4.014, 16.17], [-2.327, 13.858, 16.196], [-4.318, 9.914, 16.221], [2.505, 6.048, 16.19], [0.606, 2.12, 16.159], [-0.408, 11.894, 16.163], [-2.386, 7.984, 16.193], [-3.94, 12.471, 16.231], [-5.885, 8.47, 16.185], [0.956, 10.414, 16.167], [-0.977, 6.566, 16.186], [0.733, 4.092, 16.176], [2.697, 8.001, 16.165], [-2.255, 9.96, 16.228], [-4.166, 6.02, 16.194], [-5.489, 11.738, 17.406], [-7.458, 7.823, 17.393], [-0.614, 9.785, 17.418], [-2.528, 5.851, 17.392], [0.326, 5.631, 17.401], [-1.615, 1.703, 17.395], [-2.614, 11.522, 17.448], [-4.571, 7.578, 17.416], [-3.837, 13.412, 18.203], [-5.793, 9.469, 18.203], [-2.854, 3.585, 18.149], [-0.886, 7.533, 18.195], [1.988, 7.308, 18.209], [0.057, 3.349, 18.191], [-4.84, 5.323, 18.19], [-2.926, 9.258, 18.214], [1.802, 5.174, 19.407], [-0.153, 1.195, 19.431], [-1.146, 11.05, 19.438], [-3.07, 7.129, 19.403], [-4.084, 11.077, 19.44], [-6.093, 7.12, 19.433], [0.779, 9.117, 19.431], [-1.146, 5.159, 19.363], [-4.245, 14.925, 19.451], [-6.158, 11.032, 19.415], [-3.2, 5.15, 19.384], [-1.306, 9.092, 19.419], [0.418, 6.63, 19.418], [-1.517, 2.654, 19.367], [-2.488, 12.534, 19.43], [-4.48, 8.549, 19.432], [1.978, 7.302, 20.638], [0.025, 3.334, 20.609], [-4.816, 5.354, 20.611], [-2.924, 9.254, 20.655], [-3.83, 13.368, 20.666], [-5.828, 9.437, 20.641], [-2.83, 3.56, 20.558], [-0.887, 7.588, 20.658]]}}], "notes_on_the_results": {"notes": ["in all of its cells the two crystals have mixed, so the interface isn't abrupt: the barrier there is that of the mixed layer found, and not of the contact's own crystal and face, and the interface energy includes the heat of that reaction, as far as this thin cell and short search let it go", "the search could add or remove atoms at the chemical potentials given, as if from a reservoir, and the interface energy includes what that gained; had the two crystals been their only source, with pure elements left over, the same cells would give 0.42 J/m², or less if those elements reacted in turn"]}, "run_times": ["structure search with the learned potential PET-MAD, 3 runs (215 to 258 atoms): 1,473 to 1,928 s each on 16 vCPUs (AMD EPYC).", "r²SCAN relaxation in our DFT code, 2 runs (215 to 246 atoms): 376 to 579 s each on 16 vCPUs (AMD EPYC).", "r²SCAN single point in our DFT code (215 atoms): 975 s on 60 vCPUs (AMD EPYC).", "r²SCAN single point in our DFT code (246 atoms): 589 s on 60 vCPUs (Intel Xeon)."]}